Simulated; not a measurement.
{"step": "Ti(CH3)Cl3* + Si* → Ti(CH3)Cl2* + SiCl*", "face": "Ti₅Si₃(0001)", "about": "Part of a network of reactions for the thermal atomic layer deposition of Ti5Si3 on itself. The slab was cut from the crystal at rev-vdW-DF2's lattice (a = 7.444, c = 5.105 Å), and is 7.7 Å thick, with its lowest 53% of atoms held and Si and Ti outermost. In rev-vdW-DF2 it had the lowest surface energy of 13 endings of 3 low-index faces that aren't polar, each in its smallest cell, at chemical potentials midway between those of the film's equilibria with its two neighbouring solids. It's a magnet in rev-vdW-DF2, with up to 0.3 μB on an atom, and the learned potentials that proposed its structures take no spin. In rev-vdW-DF2's tests of this slab with Cl, CO and an adatom, a finer k-mesh than the energies' moved an energy of adsorption by up to 0.005 eV (0.2%), and more held layers by 0.08 eV (3.8%), where the percentages are of those energies' mean size. The moments lie in the slab's held underside, and the calculated crystal has none. They vary by a few μB a cell with the method and the k-mesh, at little cost in energy. r²SCAN+rVV10 would make the clean slab a stronger magnet, and 10 meV an atom lower than without spin, but that state isn't used.", "method": "Plane-wave PAW DFT in our DFT code. rev-vdW-DF2 made the structures and vibrations, from starts that learned potentials proposed, and r²SCAN+rVV10, optB88-vdW and RPBE are single points on those structures. optB88-vdW is close kin to rev-vdW-DF2, so their agreement shows little, and RPBE has no dispersion, so it binds large fragments too weakly. A star marks what is adsorbed. Each fragment is alone in its cell on a clean face, where a film that grows is crowded and rough. Energies are electronic, with no zero-point energy unless they say so. The slab is Ti54Si36, with its lowest 48 atoms held, in a cell of 1.44 nm² by 25 Å, with a dipole correction. Its k-mesh is 2×2 shifted for structures and 3×3 shifted for energies, which are extrapolated from a Gaussian smearing of 0.2 eV. Each energy had a search for lower electronic states. rev-vdW-DF2's also tested for a magnet, and the other methods have spin only where it found one. Wavenumbers are with the slab held still, so by the reduced mass the stretch of a bond to one of its atoms is too low, by up to about half where that atom is much the lighter. Reactants and products are each at their lowest found, and apart, from runs that aren't among those timed here. For a metal complex that any cycle doses, a whole silane, H2, O2, O3 and N2O, that is only among the forms in which it lands from the gas. Atoms count as bonded within 1.22 times the sum of their covalent radii plus 0.1 Å, and hollows of different stacking aren't told apart.", "search": "The learned potential PET-MAD began 18 scans and 40 guesses with the bonds half made, and refined the lowest, which it also tried at 24 other places. Another learned potential climbed from 32 copies of the lowest tops. DFT tried 2 of the lowest paths, and a lower one may exist. Moves between sites and conformers are taken to be faster than the step. One calculator jumped between all these structures, which is the likely cause of any warning on its trajectory's energy.", "known_errors": ["Against 15 barriers of small molecules on Ru, Rh, Ir and NiAl, derived from measurements (three are those of functionals that match molecular beams, one of them RPBE), the mean absolute error was 0.41 eV (46% of the mean size) in rev-vdW-DF2, 0.50 (55%) in r²SCAN+rVV10, 0.35 (39%) in optB88-vdW and 0.16 (18%) in RPBE. On average rev-vdW-DF2 put the 7 from the gas 0.56 eV (77%) too low, the 5 splittings on the surface 0.29 eV (31%) too low and the 3 recombinations 0.28 eV (22%) too high. In rev-vdW-DF2, 29 differences between them of over 0.2 eV (0.87 on average) were 58% off, and 86% had the right sign. So rev-vdW-DF2 missed our pass mark (0.2 eV and 25%, with differences under 50% off and 85% right in sign). RPBE met it. Trends between faces are barely tested. No measured case had a halogen, a precursor or a large ligand, or was on Mo or a silicide.", "In all 26 whole reactions that were checked against tabulated enthalpies (of metal halides, carbonyls and RuO₄), all four methods put the way from the gaseous precursor to the film too far uphill, by a mean 1.6 to 1.9 eV a molecule (47% to 57% of the mean size). Their spread doesn't show this error, and how it's shared among the steps is unknown.", "A random 162 steps were searched again on PET-MAD alone, about three times as hard and from another seed. In rev-vdW-DF2 its top was over 0.1 eV lower (about 14% of a typical barrier) in 24, and that much higher in 11. Only 10 of the lower ones were converged saddles that lead to the products, and those were at most 0.5 eV lower.", "As a test of the program alone, VASP made r²SCAN+rVV10 single points on the same structures for 1099 steps of smaller fragments without spin. Its barriers differed from our DFT code's by a mean 0.004 eV (0.6% of their mean size), and by at most 0.03."], "outcome": "The top is a saddle that was converged on DFT's forces, with a negative curvature along its mode. DFT relaxations from its two sides gave the structures before and after it. Those could stop at 0.05 eV/Å, so either may be a shelf and no true minimum.", "top_above_the_reactants_eV": {"rev-vdW-DF2": 0.81, "r²SCAN+rVV10": 0.98, "optB88-vdW": 0.85, "RPBE": 0.94, "range": "0.17 eV, 19% of their mean size (0.17 eV without RPBE)"}, "reaction_energy_eV": {"rev-vdW-DF2": -0.44, "r²SCAN+rVV10": -0.38, "optB88-vdW": -0.37, "RPBE": -0.36, "range": "0.08 eV, 21% of their mean size (0.07 eV without RPBE)", "signs": "agree"}, "rates": {"about": "By transition-state theory, at kT/h over the highest in free energy of the top and the two sides, with no tunnelling, diffusion or count of equivalent paths. Where two fragments meet, a constant is per site, and is to be multiplied by both coverages. The adsorbate's atoms vibrate harmonically on a rigid slab, with imaginary modes and those under 50 cm⁻¹ raised to that, which understates the entropy of what is loosely bound.", "°C": [200, 300, 400], "forward": {"rev-vdW-DF2_zero_point_change_to_the_top_eV": -0.06, "rev-vdW-DF2_prefactor_over_the_top_at_300_°C_per_s": "6.1e+12", "log10_rate_constant_per_s": {"rev-vdW-DF2": [4.8, 6.2, 7.2], "r²SCAN+rVV10": [3.0, 4.7, 5.9], "optB88-vdW": [4.4, 5.9, 6.9], "RPBE": [3.4, 5.0, 6.2], "range": [1.8, 1.5, 1.3], "range_without_RPBE": [1.8, 1.5, 1.3]}}, "backward": {"rev-vdW-DF2_zero_point_change_to_the_top_eV": 0.0, "rev-vdW-DF2_prefactor_over_the_top_at_300_°C_per_s": "1.2e+12", "log10_rate_constant_per_s": {"rev-vdW-DF2": [-1.1, 1.2, 2.8], "r²SCAN+rVV10": [-2.3, 0.2, 1.9], "optB88-vdW": [-0.9, 1.4, 3.0], "RPBE": [-1.8, 0.6, 2.3], "range": [1.4, 1.2, 1.1], "range_without_RPBE": [1.4, 1.2, 1.1]}}}, "in_rev-vdW-DF2": {"apart": {"Ti(CH3)Cl3*": "Ti to 3 Si and 4 Ti; Cl to 1 Ti (×3)", "Si*": "Si to 1 Si and 3 Ti", "Ti(CH3)Cl2*": "Ti to 3 Si and 4 Ti; C to 1 Ti; Cl to 1 Ti (×2)", "SiCl*": "Si to 1 Si and 3 Ti; Cl to 1 Ti"}, "along_the_path": {"before": {"eV_against_the_top_on_the_structures_mesh": -0.36, "parting_Ti1–Cl6_Å": 2.54, "forming_Cl6–Si9_Å": 3.46, "bonded": "Ti to 3 Si and 4 Ti; C to 1 Ti; H to 1 Ti; Cl to 1 Ti (×2); Si to 1 Si and 3 Ti"}, "top": {"eV_against_the_top_on_the_structures_mesh": 0.0, "parting_Ti1–Cl6_Å": 3.1, "forming_Cl6–Si9_Å": 2.47, "bonded": "Ti to 3 Si and 3 Ti; C to 1 Ti; H to 1 Ti; Cl to 1 Ti (×2); Si to 3 Ti"}, "after": {"eV_against_the_top_on_the_structures_mesh": -0.04, "parting_Ti1–Cl6_Å": 3.62, "forming_Cl6–Si9_Å": 2.24, "bonded": "Ti to 2 Si and 3 Ti; C to 1 Ti; H to 1 Ti; Cl to 1 Ti (×2); Si to 3 Ti"}}, "at_the_top": {"bonds_to_the_slab_Å": {"Ti1–Si(s)": [2.71, 2.83, 3.17], "Ti1–Ti(s)": [2.88, 2.99, 3.35], "C2–Ti(s)": [2.17], "H3–Ti(s)": [1.98], "Cl6–Ti(s)": [2.38], "Cl8–Ti(s)": [2.41], "Si9–Ti(s)": [2.49, 2.52, 2.67]}, "own_bonds_Å": {"Ti1–C2": 2.38, "C2–H3": 1.16, "C2–H4": 1.1, "C2–H5": 1.1, "Ti1–Cl7": 2.27, "Ti1–Cl8": 2.45, "Cl6–Si9": 2.47}, "bader_charge_e": -1.24, "bader_charges_e": {"Ti1": 1.54, "C2": -0.53, "H3": -0.11, "H4": 0.05, "H5": 0.05, "Cl6": -0.63, "Cl7": -0.55, "Cl8": -0.64, "Si9": -0.41}, "work_function_eV": {"clean": 4.54, "with_it": 5.06}, "d_band_centre_of_the_bonded_atoms_when_clean_eV": 0.99, "moment_of_the_cell_μB": {"clean": 2.07, "with_it": 2.12}, "largest_move_of_a_slab_atom_Å": 0.28, "wavenumbers_cm-1": "86i 43 76 80 99 116 130 149 156 178 196 206 243 262 271 301 346 374 451 541 761 1193 1297 1403 2325 2948 3012", "structure_Å": "Ti1 0.00 0.00 1.64; C2 -0.91 -2.15 2.09; H3 -1.65 -2.85 1.55; H4 -1.57 -1.64 2.82; H5 -0.22 -2.79 2.66; Cl6 2.59 1.57 2.28; Cl7 0.71 -0.46 3.75; Cl8 -1.69 1.62 2.39; Si9 4.59 0.28 1.62; Ti(s) 0.09 0.33 -1.22; Ti(s) -2.07 2.12 0.07; Ti(s) -0.49 -2.45 -0.01; Si(s) -2.09 -0.48 -0.20; Si(s) 0.42 2.61 -0.10; Si(s) 1.81 -1.15 -0.02; Ti(s) 2.77 1.25 -0.08; Ti(s) 4.33 -1.50 -0.13; Ti(s) 5.98 1.30 -0.17"}}, "doubts": ["Some of these results are doubtful; see the notes after them."], "notes_on_the_results": {"doubts": ["Ti(CH3)Cl3* has no spin in r²SCAN+rVV10, which would make the slab a stronger magnet. Its energy includes rev-vdW-DF2's change with spin less the clean slab's, of -0.03 eV.", "Ti(CH3)Cl3* had the program's warning on its electronic state: unconfirmed state.", "Si* has no spin in r²SCAN+rVV10, which would make the slab a stronger magnet. Its energy includes rev-vdW-DF2's change with spin less the clean slab's, of -0.01 eV.", "Si* had the program's warning on its electronic state: unconfirmed state.", "Ti(CH3)Cl2* has no spin in r²SCAN+rVV10, which would make the slab a stronger magnet. Its energy includes rev-vdW-DF2's change with spin less the clean slab's, of -0.03 eV.", "Ti(CH3)Cl2* had the program's warning on its electronic state: unconfirmed state.", "SiCl* has no spin in r²SCAN+rVV10, which would make the slab a stronger magnet. Its energy includes rev-vdW-DF2's change with spin less the clean slab's, of -0.01 eV.", "SiCl* had the program's warning on its electronic state: unconfirmed state.", "The top has no spin in r²SCAN+rVV10, which would make the slab a stronger magnet. Its energy includes rev-vdW-DF2's change with spin less the clean slab's, of -0.02 eV.", "The top had the program's warning on its electronic state: unconfirmed state."]}, "run_times": ["a search for a fragment's poses with the learned potential PET-MAD (98 atoms): 937 s on 16 vCPUs (Intel Xeon).", "a search for a step's saddles with the learned potential PET-MAD (99 atoms): 2,649 s on 16 vCPUs (AMD EPYC).", "rev-vdW-DF2 search for a saddle and its ends in our DFT code, with the learned potential PET-MAD choosing the steps (99 atoms): 1,556 s on 16 vCPUs (AMD EPYC).", "rev-vdW-DF2 relaxation of a slab in our DFT code (90 atoms): 360 s on 16 vCPUs (AMD EPYC).", "rev-vdW-DF2 single point on a slab in our DFT code, with a search for lower electronic states, 5 runs (90 to 99 atoms): 38 to 9,352 s each on 16 vCPUs (AMD EPYC, Intel Xeon).", "r²SCAN+rVV10 single point on a slab in our DFT code, with a search for lower electronic states, 2 runs (90 to 99 atoms): 334 to 634 s each on 16 vCPUs (Intel Xeon).", "optB88-vdW single point on a slab in our DFT code, with a search for lower electronic states, 2 runs (90 to 99 atoms): 889 to 1,215 s each on 16 vCPUs (AMD EPYC, Intel Xeon).", "RPBE single point on a slab in our DFT code, with a search for lower electronic states, 2 runs (90 to 99 atoms): 1,175 to 1,390 s each on 16 vCPUs (AMD EPYC).", "searches for saddles and their ends with a learned potential, and not DFT (99 atoms): 30 s on one shared H100.", "rev-vdW-DF2 force constants of an adsorbate by finite differences in our DFT code, 2 runs (99 atoms): 757 to 3,923 s each on 16 vCPUs (AMD EPYC, Intel Xeon)."]}